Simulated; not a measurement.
{"formula": "BaCa2Si3O9", "space_group": "P-1", "property": "point defect", "of": {"defect": "O vacancy", "site": ["O", "2i", 0.2275, 0.601, 0.8755]}, "method": {"name": "DD-RSH-CAM supercell at one k-point, with the atoms held where r²SCAN left them after a search in PBEsol, and corrected for its size", "program": "VASP 6.6.1, with our DFT code for the band gap and the permittivities, and pydefect 0.10.1 for the correction", "known_error": "Seven anion vacancies' levels were 0.2 eV from measured ones on average."}, "notes": ["Each charge's spin was chosen at a k-point that splits degenerate levels, and in PBEsol unless another came close there, so a higher one may be the true one. Only the nearest neighbours are listed, so longer bonds may be left out.", "In our tests on nine oxides of Zn, Cd or main-group metals, DD-RSH-CAM's gap was always wider than the measured one, by 0.7 eV on average. So this gap may be too wide, and levels may lie nearer one edge or both than is given.", "The remaining notes are on the crystal's structure and ground state.", "The gap in r²SCAN is typically 20 to 30% too narrow, by our tests."], "caution": "Some of these results are doubtful; see the notes after them.", "structure": {"cell": {"a": 6.693, "b": 6.759, "c": 9.622, "alpha": 88.28, "beta": 69.79, "gamma": 77.73}, "sites": [["Ba", "2i", 0.1691, 0.4515, 0.1514], ["Ca", "2i", 0.2261, 0.9379, 0.8277], ["Ca", "2i", 0.2749, 0.2208, 0.4891], ["Si", "2i", 0.2306, 0.7351, 0.4809], ["Si", "2i", 0.2917, 0.9413, 0.1951], ["Si", "2i", 0.3766, 0.4036, 0.7764], ["O", "2i", 0.0385, 0.6407, 0.5866], ["O", "2i", 0.138, 0.8618, 0.3548], ["O", "2i", 0.1534, 0.0087, 0.0892], ["O", "2i", 0.2275, 0.601, 0.8755], ["O", "2i", 0.2337, 0.2669, 0.7366], ["O", "2i", 0.337, 0.8729, 0.5557], ["O", "2i", 0.4001, 0.1134, 0.2328], ["O", "2i", 0.4252, 0.5454, 0.3722], ["O", "2i", 0.4826, 0.7298, 0.1242]], "relaxed_in": "r²SCAN", "starting_structure": "a measured one from the Crystallography Open Database"}, "values": {"host_band_gap_eV": 8.7, "stable_charges": [2, 0, -1, -2], "transition_levels": [{"charges": "+2/0", "above_valence_band_eV": 4.26, "below_conduction_band_eV": 4.43}, {"charges": "0/-1", "above_valence_band_eV": 7.93, "below_conduction_band_eV": 0.76}, {"charges": "-1/-2", "above_valence_band_eV": 8.59, "below_conduction_band_eV": 0.1}]}, "ground_state": {"method": "r²SCAN", "program": "our DFT code", "energy_above_hull_meV_per_atom": 0, "magnetic_order": "none"}, "notes_on_the_results": {"notes": ["Charges from +2 to −2 were calculated, in a supercell of 90 atoms whose images lie 10.5 Å apart. There, at one mean-value k-point, away from Γ, VASP relaxed 13 defect structures with PBEsol, and then, with r²SCAN, the best at each charge that the defect held. A relaxation stops, often at its first step in the second functional, once it is predicted to gain under 4 meV more in the first or 8 meV in the second, and that gain is counted. One that runs out of steps may have up to 50 meV left. The size correction (after Kumagai and Oba) uses a static permittivity of 8.8 to 12.1 by axis. Of three sites it is on the one that is lowest at a charge of +2, by 0.35 and 0.81 eV in PBEsol. Its other charges were started only there, and on another site its levels may differ. Of the nine sites that O has, only three were calculated.", "VASP then ran DD-RSH-CAM on five of the defect's structures and on the perfect cell, with the atoms held. Those are the states that were stable in r²SCAN or might become so, and the hybrid hasn't tested any other charge. The valence-band top is the perfect cell's highest level, moved by r²SCAN's step from its k-point to the true top, and the gap of 8.7 eV is DD-RSH-CAM's by our DFT code. DD-RSH-CAM's share of exact exchange falls from 100% at short range to 35% at long range, which is the inverse of the crystal's electronic permittivity, and is half way between at 0.3 Å.", "As the Fermi level rises through the gap, the defect's charge goes from +2 to 0, then −1, then −2. (+2/0) lies 4.26 eV above the valence-band top and 4.43 eV below the conduction-band bottom. It takes more than one electron at once (negative U), and there the charge +1 lies 0.21 eV higher. (0/−1) lies 7.93 eV above the valence-band top and 0.76 eV below the conduction-band bottom. (−1/−2) lies 8.59 eV above the valence-band top and 0.10 eV below the conduction-band bottom.", "Counting from the valence-band top, the study from r²SCAN's energies, in HSE06's gap of 6.5 eV, has (+2/0) at 2.55 eV; (0/−1) at 6.23 eV. That puts (+2/0) 3.96 eV and (0/−1) 0.28 eV below HSE06's conduction-band bottom.", "At a charge of +2, one O atom nearby moves 1.0 Å, to lie between two empty sites, and then has 1 Si at 1.55 Å, while 2 other O atoms move 0.7 to 0.9 Å. At a charge of 0, its nearest Si (at first 1.59 Å away) moves about 0.2 Å inwards. At a charge of −1, with one unpaired electron and 58% of the atoms' spin on two Ba, its nearest Si (at first 1.59 Å away) moves about 0.2 Å inwards. At a charge of −2, with two unpaired electrons and 71% of the atoms' spin on three Ba, one Si and one Ca, its nearest Si (at first 1.59 Å away) moves about 0.35 Å inwards.", "At a charge of +1, DD-RSH-CAM leaves a force of 0.9 eV/Å, net of any in the perfect cell, on an atom of a localised state that misses being stable by 0.21 eV, so that state might gain up to some tenths of an eV by relaxing.", "That near the conduction-band bottom, and at so high a charge, (−1/−2) may not lie in the gap at all, given the error of the correction for the cell's size."]}, "run_times": {"this_property": ["Our DFT code, r²SCAN DFPT permittivity and Born charges with their ground state (30 atoms, 24 k-points, further k-points of its own for the field's response): 29 s on 16 vCPUs (AMD EPYC).", "Our DFT code, RPA@r²SCAN dielectric matrix at one q-point with its ground state (30 atoms, 2 k-points, 1,663 empty bands, 150 eV screening cutoff): 67 s on 16 vCPUs (AMD EPYC).", "Our DFT code, DD-RSH-CAM single point (30 atoms, 18 k-points): 1.8 min on 16 vCPUs (AMD EPYC).", "Our DFT code, DD-RSH-CAM's screened stand-in single point with band energies (30 atoms, 18 k-points, bands at 3 k-points): 3.8 min on 16 vCPUs (AMD EPYC).", "Our DFT code, r²SCAN single point (30 atoms, 24 k-points): 13 s on 4 vCPUs (AMD EPYC).", "Our DFT code, HSE06 single point with band energies (30 atoms, 18 k-points, bands at 3 k-points): 3.0 min on 16 vCPUs (AMD EPYC).", "Our DFT code, r²SCAN single point with band energies (30 atoms, 60 k-points, bands at 4 k-points): 13 s on 16 vCPUs (AMD EPYC).", "Our DFT code, r²SCAN DFPT Γ-point phonons, permittivity and Born charges with their ground state (30 atoms, 24 k-points, further k-points of its own for the field's response): 80 s on 16 vCPUs (AMD EPYC).", "pydefect, finite-size charge corrections, 19 runs: 2 to 3 s each on 4 vCPUs, summing to 49 s.", "Its runs, timed or not, include those on the perfect crystal, and the semilocal search for the defect's structures."]}}